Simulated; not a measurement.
{"formula": "CsK2CdH5", "space_group": "I4/mcm", "property": "effective masses", "method": {"name": "r²SCAN without spin–orbit coupling or phonons, as the bare bands' conductivity masses, averaged over each edge's carriers at 300 K", "program": "The DFT code and BoltzTraP2 26.3.1", "known_error": "In our tests against HSE06 with spin–orbit coupling, r²SCAN's mean masses were 8% off for the electrons of 12 semiconductors and 13% off for the holes of nine, which were mostly too light."}, "notes": ["A carrier's mass is the harmonic mean over directions.", "The distance to the next band is the least at one k-point, among the states within 0.1 eV of the edge.", "Coordinates of k are in the reciprocal axes of the conventional cell.", "The remaining notes are on the crystal's structure and ground state.", "The gap in r²SCAN is typically 20 to 30% too narrow, by our tests."], "values": {"electron_mass_mₑ": 0.6, "electron_masses_by_direction_mₑ": {"in the ab plane": 0.6, "along c": 0.59}, "electron_density_of_states_mass_mₑ": 1.6, "effective_density_of_conduction_states_at_300_K_per_cm3": 5e+19, "conduction_bottom_at": "near k = (0.33, 0, 0)", "distance_to_the_next_conduction_band_eV": 0.04, "hole_mass_mₑ": 1.4, "hole_masses_by_direction_mₑ": {"in the ab plane": 3.3, "along c": 0.62}, "hole_density_of_states_mass_mₑ": 1.7, "effective_density_of_valence_states_at_300_K_per_cm3": 5.6e+19, "valence_top_at": "Γ", "distance_to_the_next_valence_band_eV": 0.73}, "structure": {"cell": {"a": 7.842, "c": 12.077}, "sites": [["Cs", "4a", 0, 0, 0.25], ["K", "8h", 0.1809, 0.6809, 0], ["Cd", "4b", 0, 0.5, 0.25], ["H", "4c", 0, 0, 0], ["H", "16l", 0.1288, 0.6288, 0.3455]], "relaxed_in": "r²SCAN", "starting_structure": "a calculated one from the Alexandria database"}, "ground_state": {"method": "r²SCAN", "program": "dft", "energy_above_hull_meV_per_atom": 6, "magnetic_order": "none"}, "run_times": {"this_property": ["r²SCAN single point with band energies, 2 runs (18 atoms, 3×3×3 k-mesh): 9 s (bands at 1 k-point) and 20 s (bands at 22 k-points) on 4 vCPUs (Intel Xeon).", "r²SCAN single point with band energies, 5 runs (18 atoms, 3×3×3 k-mesh): from 9 s (bands at 111 k-points) to 35 s (bands at 320 k-points) on 16 vCPUs (Intel Xeon), summing to 92 s.", "BoltzTraP2, band interpolation and Boltzmann transport (18 atoms, 5 bands, 472 irreducible k-points): 8 s on 4 vCPUs (AMD EPYC).", "Together these used 27 vCPU-minutes."]}}